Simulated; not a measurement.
{"formula": "MgPdPt3", "space_group": "P2_1/m", "property": "relaxed structure and formation energy", "method": {"name": "r²SCAN", "program": "our DFT code", "known_error": "On alloys and other crystals with few anions or none in our tests, it missed measured formation enthalpies by 0.05 eV per atom and volumes by 1.5% on average. Its competing phases and elements may have used any of our builds. Put on one zero, their energies agreed within 0.13 meV per atom in nine of ten, but about one magnetic run in fifty ended in another state."}, "notes": ["A learned potential took the relaxation's first steps, and DFT finished it. No distortion of lower symmetry was looked for, except any that an order of spins or orbitals brings, so the crystal may be unstable against one.", "The values with spin–orbit coupling rest on a further run, with no atom moved. All the others leave it out. In our tests on six compounds, our DFT code and VASP differed by 0.01 eV per atom on average in the coupling's effect on the formation energy.", "The hull is built from a list of measured and predicted phases of these elements, in the same method. Most of those were relaxed by a learned potential and then loosely by DFT, which in a few left the potential's cell as it was.", "In our tests the cohesive energies of 22 transition metals missed by 0.4 eV per atom on average, and a compound carries its elements' errors in proportion.", "The states at the Fermi level are averaged over about 0.1 eV.", "A label such as Pt1 counts that element's sites, in the structure's order.", "The formation energy is relative to hcp Mg, fcc Pd (ferromagnetic in r²SCAN, unlike the real metal; the moments lower that metal by about 10 meV per Pd atom) and fcc Pt.", "Our list of phases has no other structure of this formula, so none was compared."], "values": {"formation_energy_eV_per_atom": -0.433, "energy_above_hull_meV_per_atom": 71, "cohesive_energy_eV_per_atom": 5.0, "band_gap_eV": 0.0, "states_at_fermi_level_per_eV_per_atom": 0.83, "unenhanced_sommerfeld_coefficient_mJ_per_K2_per_mol_of_atoms": 1.95, "density_g_per_cm3": 15.56, "volume_Å3_per_atom": 15.28, "magnetic_order": "none", "formation_energy_with_spin_orbit_eV_per_atom": -0.42, "band_gap_with_spin_orbit_eV": 0.0, "states_at_fermi_level_with_spin_orbit_per_eV_per_atom": 0.76, "dimensions_of_bonding": 3, "is_polar": false, "nearest_neighbours_Å": {"Pt–Pt": 2.73, "Mg–Pd": 2.74, "Mg–Pt": 2.74}, "neighbours": {"Mg": "3 Pd (1 at 2.74 and 2 at 2.78 Å) and 9 Pt at 2.74 to 2.83 Å [cuboctahedron]", "Pd": "3 Mg (1 at 2.74 and 2 at 2.78 Å), 7 Pt at 2.78 to 2.84 Å and 2 Pd at 2.78 Å [cuboctahedron]", "Pt1": "3 Mg (1 at 2.76 and 2 at 2.81 Å), 8 Pt at 2.77 to 2.81 Å and 1 Pd at 2.78 Å [cuboctahedron]", "Pt2": "6 Pt (2 at 2.73, 3 at 2.78 and 1 at 2.81 Å), 3 Mg (1 at 2.75 and 2 at 2.83 Å) and 3 Pd (2 at 2.79 and 1 at 2.84 Å) [cuboctahedron]", "Pt3": "3 Mg (1 at 2.74 and 2 at 2.80 Å), 6 Pt (2 at 2.75, 3 at 2.78 and 1 at 2.80 Å) and 3 Pd (1 at 2.79 and 2 at 2.80 Å) [cuboctahedron]"}, "shortest_distances_of_other_pairs_Å": {"Mg–Mg": 3.96}, "lowest_mixture_of_other_formulas": [{"formula": "MgPt3", "space_group": "Pm-3m", "share_of_atoms": 0.6, "formation_energy_eV_per_atom": -0.625, "structure_is_from": "the Materials Project"}, {"formula": "MgPd2Pt5", "space_group": "I4/mmm", "share_of_atoms": 0.2, "formation_energy_eV_per_atom": -0.351, "structure_is_from": "Alexandria"}, {"formula": "MgPd6Pt", "space_group": "Fm-3m", "share_of_atoms": 0.2, "formation_energy_eV_per_atom": -0.291, "structure_is_by_analogy": true}], "energy_above_that_mixture_meV_per_atom": 71}, "structure": {"cell": {"a": 6.178, "b": 3.961, "c": 6.244, "beta": 90.65}, "sites": [["Mg", "2e", 0.2464, 0.25, 0.25], ["Pd", "2e", 0.0527, 0.25, 0.8533], ["Pt", "2e", 0.4484, 0.25, 0.6463], ["Pt", "2e", 0.643, 0.25, 0.0546], ["Pt", "2e", 0.8537, 0.25, 0.4494]], "relaxed_in": "r²SCAN", "before_relaxation": {"source": "a calculated one from the Alexandria database", "space_group": "P2_1/m", "cell": {"a": 6.229, "b": 4, "c": 6.285, "beta": 90.6}, "sites": [["Mg", "2e", 0.2465, 0.25, 0.2496], ["Pd", "2e", 0.052, 0.25, 0.8521], ["Pt", "2e", 0.4493, 0.25, 0.6471], ["Pt", "2e", 0.6442, 0.25, 0.0538], ["Pt", "2e", 0.8529, 0.25, 0.4495]]}}, "notes_on_the_results": {"notes": ["No lower state came from starting with parallel or opposed spins."]}, "run_times": {"relaxation_and_ground_state": ["The learned potential PET-MAD, first guess at the structure, which DFT may not use (10 atoms): 12 s on 4 vCPUs (Intel Xeon).", "Our DFT code, r²SCAN single point, 2 runs (10 atoms): 11 s (192 k-points, light settings) and 13 s (54 k-points, spin-polarised) on 4 vCPUs (AMD EPYC).", "Our DFT code, r²SCAN single point, 18 runs (10 atoms): from 8 s to 20 s (both of those: 192 k-points, spin-polarised, light settings) on 16 vCPUs, summing to 3.7 min.", "Our DFT code, r²SCAN relaxation (10 atoms, 240 k-points, 5 steps): 15 s on 16 vCPUs (AMD EPYC).", "Our DFT code, r²SCAN single point with band energies (10 atoms, 294 k-points, bands at 395 k-points): 19 s on 16 vCPUs (AMD EPYC).", "Our DFT code, r²SCAN single point with density of states (10 atoms, 128 k-points, 1,024-point k-mesh for the density of states): 10 s on 16 vCPUs (AMD EPYC).", "Our DFT code, r²SCAN+SOC single point with density of states (10 atoms, 128 k-points, 1,024-point k-mesh for the density of states): 63 s on 16 vCPUs (Intel Xeon).", "Together these used 90 vCPU-minutes."]}}